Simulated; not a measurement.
{"step": "Ni(Me-amd)* → Ni* + Me-amd*", "covered_by": "Cl*, 6 in the cell, or 5.2 a nm²", "abbreviations": {"Me-amd": "N,N'-dimethylacetamidinate, C4H9N2"}, "face": "NiSi₂(111)", "about": "Part of a network of reactions for the thermal atomic layer deposition of NiSi2 on itself. The slab was cut from the crystal at rev-vdW-DF2's lattice (a = 5.437 Å), and is 10.9 Å thick, with its lowest 50% of atoms held and Si outermost. In rev-vdW-DF2 it had the lowest surface energy of 18 endings of 9 low-index faces that aren't polar, each in its smallest cell, at chemical potentials midway between those of the film's equilibria with its two neighbouring solids. In rev-vdW-DF2's tests of this slab with Cl, CO and an adatom, a finer k-mesh than the energies' moved an energy of adsorption by up to 0.02 eV (2.5%), a wider cell (where the site was the same) by 0.009 eV (1.1%), and more held layers by 0.01 eV (1.2%), where the percentages are of those energies' mean size.", "method": "Plane-wave PAW DFT in our DFT code. rev-vdW-DF2 made the structures and vibrations, from starts that learned potentials proposed, and r²SCAN+rVV10, optB88-vdW and RPBE are single points on those structures. optB88-vdW is close kin to rev-vdW-DF2, so their agreement shows little. RPBE has no dispersion, so it binds large fragments too weakly, to the slab and to each other. A star marks what is adsorbed. Energies are electronic, with no zero-point energy unless they say so. PET-MAD ran with D3 dispersion. The slab is Ni36Si72, with its lowest 54 atoms held, in a cell of 1.15 nm² by 30 Å, with a dipole correction. Its k-mesh is 2×2 shifted for structures and 3×3 shifted for energies, which are extrapolated from a Gaussian smearing of 0.2 eV. Each energy had a search for lower electronic states. rev-vdW-DF2's also tested for a magnet, and the other methods have spin only where it found one. In a bond or a structure the slab's atoms are marked (s) and the layer's (l), and z is from the slab's highest atom under the layer alone. Atoms count as bonded within 1.22 times the sum of their covalent radii plus 0.1 Å, and hollows of different stacking aren't told apart. Wavenumbers are with the slab held still, so by the reduced mass the stretch of a bond to one of its atoms is too low, by up to about half where that atom is much the lighter. The layer is held still too, so the stretch of a heavy atom's bond to one of its light atoms can be several times too low. The layer's copies are spectators, and whatever the equation names is added to them. Every structure has that same count, which stay whole on the slab but are arranged anew, and its energy is taken against the layer alone, as its own search arranged it, which needn't be the lowest way. What is added can squeeze the spectators into the rest of a small cell, which can cost more than on a wide face at this coverage. Only a metal atom that is added, bare or in a complex, may bond to spectators, and not if one of its ligands is their like. Any other bond to one counts as another species, and so as another step. Whether such a layer would form, or last at a process's temperature, isn't tested here. Each reactant and product is at its lowest found, in a cell of its own with the whole layer.", "the_layer_alone_in_rev-vdW-DF2": {"copies_by_their_bonds": {"Cl to 1 Si": 6}}, "search": "The learned potential PET-MAD began 64 scans, tried tops in 96 further arrangements of the spectators, and refined the lowest. A further search put DFT's top on the clean face among the spectators. DFT tried only the lowest few paths, and a lower one may exist. Moves between sites, of the spectators too, are taken to be faster than the step.", "known_errors": ["Against 15 barriers of small molecules on Ru, Rh, Ir and NiAl, derived from measurements (three are those of functionals that match molecular beams, one of them RPBE), the mean absolute error was 0.41 eV (46% of the mean size) in rev-vdW-DF2, 0.50 (55%) in r²SCAN+rVV10, 0.35 (39%) in optB88-vdW and 0.16 (18%) in RPBE. On average rev-vdW-DF2 put the 7 from the gas 0.56 eV (77%) too low, the 5 splittings on the surface 0.29 eV (31%) too low and the 3 recombinations 0.28 eV (22%) too high. In rev-vdW-DF2, 29 differences between them of over 0.2 eV (0.87 on average) were 58% off, and 86% had the right sign. So rev-vdW-DF2 missed our pass mark (0.2 eV and 25%, with differences under 50% off and 85% right in sign). RPBE met it. Trends between faces are barely tested. No measured case had a halogen, a precursor or a large ligand, or was on Mo or a silicide.", "In all 26 whole reactions that were checked against tabulated enthalpies (of metal halides, carbonyls and RuO₄), all four methods put the way from the gaseous precursor to the film too far uphill, by a mean 1.6 to 1.9 eV a molecule (47% to 57% of the mean size). Their spread doesn't show this error, and how it's shared among the steps is unknown.", "That check is of clean faces. Among spectators only two values were checked, water's binding among O on Ru and CO's barrier to burning among O on Rh (with 0.44 of a layer, against the measured 0.5), and the mean absolute error was 0.18 eV (20% of the mean size) in rev-vdW-DF2, 0.33 (37%) in r²SCAN+rVV10, 0.18 (21%) in optB88-vdW and 0.27 (30%) in RPBE. These are too few for a pass.", "A lower arrangement may exist. A fragment that is no step's reactant has seldom had such a start.", "Of 161 random states and tops on covered faces, a search twice as long from another seed found one lower by over 0.1 eV for 29 (18%), by 1.12 eV at most, and only a higher one for 25. It found one for 1 of the 2 that had none.", "In 14 random cases with no spin in the narrower cells, VASP's r²SCAN+rVV10 gave the saddles' heights over their two ends within 0.008 eV of this program's on average (1.0% of their mean size), and 0.04 eV at worst."], "outcome": "The top is a saddle that was converged on DFT's forces, with a negative curvature along its mode. DFT relaxations from its two sides gave the structures before and after it. Those could stop at 0.05 eV/Å, so either may be a shelf and no true minimum.", "top_above_the_reactants_eV": {"covered": {"rev-vdW-DF2": 1.54, "r²SCAN+rVV10": 1.72, "optB88-vdW": 1.5, "RPBE": 1.7, "range": "0.22 eV, 14% of their mean size (0.22 eV without RPBE)"}, "clean": {"rev-vdW-DF2": 1.28, "r²SCAN+rVV10": 1.33, "optB88-vdW": 1.25, "RPBE": 1.29}}, "top_above_the_products_eV": {"covered": {"rev-vdW-DF2": 1.63, "r²SCAN+rVV10": 1.93, "optB88-vdW": 1.56, "RPBE": 1.76, "range": "0.37 eV, 22% of their mean size (0.37 eV without RPBE)"}, "clean": {"rev-vdW-DF2": 0.87, "r²SCAN+rVV10": 0.93, "optB88-vdW": 0.84, "RPBE": 0.81}}, "reaction_energy_eV": {"covered": {"rev-vdW-DF2": -0.09, "r²SCAN+rVV10": -0.21, "optB88-vdW": -0.07, "RPBE": -0.05, "range": "0.16 eV, 152% of their mean size (0.14 eV without RPBE)", "signs": "agree"}, "clean": {"rev-vdW-DF2": 0.41, "r²SCAN+rVV10": 0.39, "optB88-vdW": 0.41, "RPBE": 0.49}}, "rise_of_the_top_from_the_clean_face_eV": {"rev-vdW-DF2": 0.1, "r²SCAN+rVV10": 0.29, "optB88-vdW": 0.01, "RPBE": 0.72, "range": "0.71 eV, 254% of their mean size (0.28 eV without RPBE)", "signs": "too near zero to tell"}, "rates": {"about": "By transition-state theory, at kT/h over the highest in free energy of the top and the two sides, with no tunnelling, diffusion or count of equivalent paths. Where two fragments meet, a constant is per site, and is to be multiplied by both coverages. The adsorbate's atoms vibrate harmonically on a rigid slab, with imaginary modes and those under 50 cm⁻¹ raised to that, which understates the entropy of what is loosely bound. They leave out the layer's own vibrations and the entropy of its arrangements.", "°C": [200, 300, 400], "forward": {"rev-vdW-DF2_zero_point_change_to_the_top_eV": -0.04, "rev-vdW-DF2_prefactor_over_the_top_at_300_°C_per_s": "4.0e+12", "log10_rate_constant_per_s": {"rev-vdW-DF2": [-3.5, -0.7, 1.3], "r²SCAN+rVV10": [-5.4, -2.2, 0.0], "optB88-vdW": [-3.0, -0.2, 1.7], "RPBE": [-5.2, -2.1, 0.1], "range": [2.4, 2.0, 1.7], "range_without_RPBE": [2.4, 2.0, 1.7]}}, "backward": {"rev-vdW-DF2_zero_point_change_to_the_top_eV": -0.03, "rev-vdW-DF2_prefactor_over_the_top_at_300_°C_per_s": "6.5e+12", "log10_rate_constant_per_s": {"rev-vdW-DF2": [-4.2, -1.2, 0.9], "r²SCAN+rVV10": [-7.5, -3.9, -1.4], "optB88-vdW": [-3.6, -0.7, 1.4], "RPBE": [-5.6, -2.4, -0.1], "range": [3.9, 3.2, 2.8], "range_without_RPBE": [3.9, 3.2, 2.8]}}}, "in_rev-vdW-DF2": {"apart": {"Ni(Me-amd)*": "Ni to 3 Ni and 4 Si; N to 1 Si", "Ni*": "Ni to 3 Ni and 4 Si", "Me-amd*": "N to 1 Si (×2)"}, "along_the_path": {"before": {"eV_against_the_top_on_the_structures_mesh": -0.45, "parting_Ni1–N6_Å": 1.89, "bonded": "Ni to 1 Ni and 2 Si; N to 1 Si; Ni to a spectator's Cl"}, "top": {"eV_against_the_top_on_the_structures_mesh": 0.0, "parting_Ni1–N6_Å": 2.04, "bonded": "Ni to 1 Ni and 2 Si; N to 1 Si (×2); Ni to a spectator's Cl"}, "after": {"eV_against_the_top_on_the_structures_mesh": -0.31, "parting_Ni1–N6_Å": 3.21, "bonded": "Ni to 1 Ni and 2 Si; N to 1 Si (×2); Ni to a spectator's Cl (×2)"}}, "at_the_top": {"bonds_to_the_slab_Å": {"Ni1–Si(s)": [2.25, 2.28], "Ni1–Ni(s)": [2.37], "N6–Si(s)": [2.15], "N12–Si(s)": [1.84]}, "own_bonds_Å": {"Ni1–N6": 2.04, "C2–N6": 1.48, "N6–C7": 1.35, "C7–C8": 1.5, "C7–N12": 1.35, "N12–C13": 1.48}, "bader_charge_e": -0.52, "bader_charges_e": {"Ni1": 0.12, "C2": 0.29, "N6": -1.2, "C7": 0.99, "C8": 0.02, "N12": -1.39, "C13": 0.3}, "work_function_eV": {"the_layer_alone": 5.64, "with_it": 4.54}, "wavenumbers_cm-1": "35i 85 106 114 136 170 174 220 228 238 244 266 284 315 381 446 507 543 620 819 942 997 1019 1083 1091 1102 1112 1141 1330 1349 1351 1406 1409 1426 1433 1440 1444 1463 1467 2932 2940 2946 3002 3018 3030 3034 3041 3077", "to_the_nearest_spectators_Å": ["Ni1–Cl(l) 2.31", "H3–Cl(l) 2.61", "H4–Cl(l) 2.89"], "structure_Å": "Ni1 0.00 0.00 1.27; C2 1.48 -1.80 3.02; H3 0.80 -2.50 2.52; H4 2.41 -2.35 3.25; H5 1.00 -1.47 3.96; N6 1.73 -0.66 2.12; C7 2.52 0.34 2.57; C8 2.99 0.29 4.00; H9 3.89 0.90 4.14; H10 2.20 0.68 4.67; H11 3.21 -0.73 4.30; N12 2.84 1.42 1.83; C13 3.25 2.64 2.57; H14 3.10 3.50 1.91; H15 2.61 2.79 3.45; H16 4.31 2.61 2.86; Ni(s) -0.70 -0.40 -0.96; Si(s) -0.65 1.84 0.09; Si(s) 1.36 -1.36 0.11; Si(s) 3.09 1.66 0.03; Cl(l) -0.61 1.93 2.37; Cl(l) -0.54 -4.71 2.16; Cl(l) 3.27 -4.88 2.14"}}, "run_times": ["a search for a fragment's layers with the learned potential PET-MAD (126 atoms): 3,204 s on 16 vCPUs (AMD EPYC).", "anneals by molecular dynamics, and relaxations with a learned potential, and not DFT (114 atoms): 96 s on one shared H100.", "relaxations with a learned potential, and not DFT (114 atoms): 1 s on one shared H100.", "rev-vdW-DF2 relaxation of a slab in our DFT code, 3 runs (114 atoms): 76 to 90 s each on 16 vCPUs (AMD EPYC).", "rev-vdW-DF2 single point on a slab in our DFT code, with a search for lower electronic states, 4 runs (114 to 130 atoms): 23 to 720 s each on 16 vCPUs (AMD EPYC, Intel Xeon).", "a search for a fragment's poses with the learned potential PET-MAD (124 atoms): 2,072 s on 16 vCPUs (Intel Xeon).", "a search for a step's saddles with the learned potential PET-MAD, 3 runs (124 to 130 atoms): 2,158 to 7,535 s each on 16 vCPUs (AMD EPYC, Intel Xeon).", "a search for a fragment's poses among spectators with the learned potential PET-MAD (130 atoms): 731 s on 16 vCPUs (AMD EPYC).", "rev-vdW-DF2 search for a saddle and its ends in our DFT code, with the learned potential PET-MAD choosing the steps (130 atoms): 1,338 s on 16 vCPUs (Intel Xeon).", "r²SCAN+rVV10 single point on a slab in our DFT code, with a search for lower electronic states, 2 runs (114 to 130 atoms): 251 to 286 s each on 16 vCPUs (AMD EPYC, Intel Xeon).", "optB88-vdW single point on a slab in our DFT code, with a search for lower electronic states, 2 runs (114 to 130 atoms): 109 to 158 s each on 16 vCPUs (AMD EPYC, Intel Xeon).", "RPBE single point on a slab in our DFT code, with a search for lower electronic states, 2 runs (114 to 130 atoms): 47 to 91 s each on 16 vCPUs (AMD EPYC, Intel Xeon).", "rev-vdW-DF2 force constants of an adsorbate by finite differences in our DFT code, 3 runs (130 atoms): 649 to 878 s each on 16 vCPUs (AMD EPYC, Intel Xeon)."]}